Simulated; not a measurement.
{"formula": "NaPmTe2", "space_group": "R-3m", "property": "electric field gradients and quadrupole couplings", "method": {"name": "r²SCAN+rVV10", "program": "our DFT code", "known_error": "In our tests on 74 crystals, 83 quadrupole couplings of various elements lay typically 10% from the measured ones, and within 25% four times in five, though small ones can be far off."}, "notes": ["The gradients are for atoms at rest. Vzz is the tensor's principal value of largest size. A coupling is the size of eQVzz/h, for the isotope's tabulated quadrupole moment Q (Stone, IAEA, INDC(NDS)-0833, 2021).", "Spin–orbit coupling is left out, which can move the gradients at and beside Te. In our tests it moved some heavy elements' by next to nothing, and Bi's in Bi₂Se₃ by over half.", "Any hyperfine field from the 4f moments of Pm is left out.", "The remaining notes are on the crystal's structure and ground state.", "Pm is calculated as trivalent, with its 4f electrons held in the core, so their moment and levels are left out. Its PAW file is pslibrary's, regenerated with an added f projector that was set by agreement with VASP.", "The gap in r²SCAN+rVV10 is typically 20 to 30% too narrow, by our tests.", "With spin–orbit coupling a gap in r²SCAN+rVV10 is usually too narrow, so it needn't be nearer the real one than the gap without.", "The ground state's values with spin–orbit coupling are our DFT code's without it, plus the changes that VASP finds in r²SCAN, since our DFT code can't add it with our PAW files that hold 4f electrons in the core."], "caution": "The crystal's structure or ground state is in some doubt; see the notes after the results.", "structure": {"cell": {"a": 4.487, "c": 22.311}, "sites": [["Na", "3a", 0, 0, 0], ["Pm", "3b", 0, 0, 0.5], ["Te", "6c", 0, 0, 0.2472]], "relaxed_in": "r²SCAN+rVV10", "starting_structure": "a calculated one from the Open Quantum Materials Database"}, "values": {"sites": {"Na": {"Vzz_1e21_V_per_m2": -0.015, "asymmetry": 0.0, "Vzz_axis": "along c", "isotope": "23Na", "quadrupole_coupling_size_MHz": 0.037, "highest_NQR_line_MHz": 0.019}, "Pm": {"Vzz_1e21_V_per_m2": null}, "Te": {"Vzz_1e21_V_per_m2": -0.119, "asymmetry": 0.0}}}, "ground_state": {"method": "r²SCAN+rVV10", "program": "our DFT code", "energy_above_hull_meV_per_atom": 0, "magnetic_order_without_4f_moments": "none"}, "notes_on_the_results": {"notes": ["In 10²¹ V/m², Vzz comes out as −0.19 (asymmetry 0.00) at Pm. That isn't given as a value, since the 4f electrons are frozen as a round shell, which leaves out their own gradient.", "The remaining notes are on the crystal's structure and ground state.", "The ground state's band edges weren't searched for again with spin–orbit coupling, so its gap with that may be too wide."]}, "run_times": {"this_property": ["Our DFT code, r²SCAN+rVV10 single point with electric field gradients (4 atoms, 338 k-points): 14 s on 4 vCPUs (Intel Xeon)."]}}